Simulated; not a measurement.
{"formula": "CsPbBr3", "space_group": "Pnma", "property": "relaxed structure and ground state", "method": {"name": "LAK", "program": "VASP 6.6.1", "in_general": "The crystal is relaxed with density functional theory in VASP, a plane-wave PAW code, using LAK, a meta-GGA functional, with spin. DFT starts from a learned potential's guess (PET-MAD or PET-OMat) where that lies near the starting structure, and from the starting structure too where the guess goes far. A few collinear magnetic orders are tried wherever a moment survives, and the relaxation keeps the starting symmetry unless such an order lowers it. All this is at 0 K, for perfectly ordered crystals, without zero-point energy, spin–orbit coupling, a Hubbard U or long-range dispersion forces. VASP gives the energies, forces and stresses, and our own optimiser moves the atoms and the cell, with the stress corrected for the finite cutoff.", "caveats": ["Spin–orbit coupling, which is left out, may narrow this gap. In our tests on 186 insulators with lead, pooled over methods from PBE and r²SCAN to hybrids and G₀W₀, it took 0.3 eV off the gap in the median, and up to 1.4."]}, "values": {"volume_Å3_per_atom": 41.26, "density_g_per_cm3": 4.67, "formation_energy_eV_per_atom": -1.523, "band_gap_eV": 2.81, "least_direct_gap_eV": 2.81, "magnetic_order": "none"}, "structure": {"cell": {"a": 8.625, "b": 11.884, "c": 8.05}, "sites": [["Cs", "4c", 0.076, 0.25, 0.474], ["Pb", "4a", 0, 0, 0], ["Br", "4c", 0.4877, 0.25, 0.5829], ["Br", "8d", 0.1953, 0.5418, 0.6878]], "relaxed_in": "LAK", "starting_structure": "a measured one from the Crystallography Open Database", "before_relaxation": {"space_group": "Pnma", "cell": {"a": 8.244, "b": 11.735, "c": 8.198}, "sites": [["Cs", "4c", 0.031, 0.25, 0.493], ["Pb", "4a", 0, 0, 0], ["Br", "4c", 0.4963, 0.25, 0.5455], ["Br", "8d", 0.2065, 0.5239, 0.7061]]}}, "measured": ["Measured at an unlisted temperature: a = 8.244 Å, b = 11.735 Å and c = 8.198 Å (Stoumpos et al., Crystal Growth & Design, 2013; COD 4510745). The relaxed volume is 4.0% larger. In the measured cell, the relaxed fractional coordinates put every atom within 0.41 Å of its measured place."], "notes_on_the_results": {"notes": ["Relaxed CsPbBr₃: space group Pnma, 20 atoms in the primitive cell, 41.26 Å³ per atom, 4.67 g/cm³", "Neighbours: Cs has 8 Br at 3.65 to 4.01 Å [1 more Br at 4.55 Å]. Pb has 6 Br (2 at 3.05 and 4 at 3.07 Å) [PbBr₆ octahedron]. Br1 has 2 Pb at 3.05 Å (154° apart) and 2 Cs at 3.65 and 3.66 Å. Br2 has 2 Pb at 3.07 Å (148° apart) and 3 Cs (1 at 3.65, 1 at 3.91 and 1 at 4.01 Å).", "DFT ends in this structure both from the starting structure and from a learned potential's guess.", "Formation energy: −1.523 eV per atom, from bcc Cs (space group Im-3m), fcc Pb (space group Fm-3m) and solid Br₂ (space group Cmce).", "Magnetism: no moments survive from a start with parallel spins.", "Band gap (LAK): 2.81 eV, direct, at Γ. Spin–orbit coupling, which is left out, may narrow this gap. In our tests on 186 insulators with lead, pooled over methods from PBE and r²SCAN to hybrids and G₀W₀, it took 0.3 eV off the gap in the median, and up to 1.4."]}, "run_times": {"this_calculation": ["VASP, LAK single point, 2 runs (20 atoms, 8 k-points, spin-polarised, light settings): 10 to 11 min each on 4 vCPUs (AMD EPYC).", "The learned potential PET-OMat, finite-difference Hessian to precondition DFT's relaxation, 3 runs (20 atoms): 9 to 10 s each on 4 vCPUs (AMD EPYC), summing to 29 s.", "VASP, LAK relaxation, 3 runs (20 atoms): from 7.1 min (24 k-points, 3 steps) to 16 min (4 k-points, 9 steps) on 16 vCPUs, summing to 35 min.", "VASP, LAK single point with band energies (20 atoms, 18 k-points, bands at 51 k-points): 13 min on 16 vCPUs (AMD EPYC).", "Together these used 14 vCPU-hours."]}}